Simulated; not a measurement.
{"formula": "Y3Ge", "space_group": "P4_2/n", "property": "relaxed structure and formation energy", "method": {"name": "r²SCAN", "program": "dft", "known_error": "On alloys and other crystals with few anions or none in our tests, it missed measured formation enthalpies by 0.05 eV per atom and volumes by 1.5% on average. Its competing phases and elements may have used any of our builds. Put on one zero, their energies agreed within 0.13 meV per atom in nine of ten, but about one magnetic run in fifty ended in another state."}, "notes": ["A learned potential took the relaxation's first steps, and DFT finished it. No distortion of lower symmetry was looked for, except any that an order of spins or orbitals brings, so the crystal may be unstable against one.", "The hull is built from a list of measured and predicted phases of these elements, in the same method. Most of those were relaxed by a learned potential and then loosely by DFT, which in a few left the potential's cell as it was.", "In our tests the cohesive energies of 22 transition metals missed by 0.4 eV per atom on average, and a compound carries its elements' errors in proportion.", "The states at the Fermi level are averaged over about 0.1 eV.", "A label such as Y1 counts that element's sites, in the structure's order.", "The formation energy is relative to hcp Y (ferromagnetic in r²SCAN, unlike the real metal; the moments lower that metal by about 40 meV per Y atom) and diamond Ge.", "r²SCAN can give a metal moments that are too large, or that the real one lacks, and can choose the wrong order."], "structure": {"origin_choice": 2, "cell": {"a": 12.037, "c": 6.126}, "sites": [["Y", "8g", 0.0349, 0.5778, 0.2288], ["Y", "8g", 0.1126, 0.2155, 0.0226], ["Y", "8g", 0.1351, 0.6654, 0.7163], ["Ge", "8g", 0.0481, 0.2053, 0.5354]], "relaxed_in": "r²SCAN", "before_relaxation": {"source": "a guess, made by putting other elements into another crystal's structure, and relaxing or resizing it with learned potentials", "space_group": "P4_2/n", "origin_choice": 2, "cell": {"a": 12.115, "c": 6.062}, "sites": [["Y", "8g", 0.0359, 0.5833, 0.2243], ["Y", "8g", 0.1125, 0.2108, 0.0246], ["Y", "8g", 0.1352, 0.6655, 0.7124], ["Ge", "8g", 0.0509, 0.2009, 0.5322]]}}, "values": {"formation_energy_eV_per_atom": -0.573, "energy_above_hull_meV_per_atom": 46, "cohesive_energy_eV_per_atom": 4.63, "band_gap_eV": 0.0, "states_at_fermi_level_per_eV_per_atom": 0.78, "unenhanced_sommerfeld_coefficient_mJ_per_K2_per_mol_of_atoms": 1.84, "density_g_per_cm3": 5.08, "volume_Å3_per_atom": 27.74, "magnetic_order": "antiferromagnetic", "kind_of_order_is_decided_in_this_method": true, "net_moment_μB_per_formula_unit": 0.0, "dimensions_of_bonding": 3, "is_polar": false, "nearest_neighbours_Å": {"Y–Ge": 3.0}, "neighbours": {"Y1": "3 Ge (1 at 3.02, 1 at 3.14 and 1 at 3.15 Å) and 10 Y at 3.39 to 3.91 Å", "Y2": "4 Ge at 3.00 to 3.24 Å and 8 Y at 3.41 to 3.78 Å", "Y3": "2 Ge at 3.10 and 3.11 Å and 12 Y at 3.39 to 3.91 Å", "Ge": "9 Y at 3.00 to 3.24 Å"}, "lowest_mixture_of_other_formulas": [{"formula": "Y5Ge3", "space_group": "P6_3/mcm", "share_of_atoms": 0.667, "formation_energy_eV_per_atom": -0.927, "structure_is_from": "the Materials Project"}, {"formula": "Y", "share_of_atoms": 0.333}], "energy_above_that_mixture_meV_per_atom": 46}, "notes_on_the_results": {"notes": ["Learned potentials relaxed some other structures of this formula and put them higher, and DFT didn't calculate them. The nearest is in space group P6_3/mmc, and is estimated to lie about 245 meV per atom higher.", "The relaxed crystal is itself among the listed phases, one built by analogy with a form of Ce₃Ge."]}, "run_times": {"relaxation_and_ground_state": ["The learned potential PET-MAD, first guess at the structure, which DFT may not use (32 atoms): 15 s on 4 vCPUs (AMD EPYC).", "r²SCAN single point (32 atoms, 12 k-points, spin-polarised): 79 s on 4 vCPUs (Intel Xeon).", "r²SCAN single point, 72 runs: from 18 s (32 atoms, 72 k-points, light settings) to 33 min (32 atoms, 72 k-points, spin-polarised, light settings) on 16 vCPUs, summing to 9.2 h.", "r²SCAN relaxation, 2 runs (spin-polarised, 5 steps): 68 s (32 atoms, 54 k-points) and 2.2 min (64 atoms, 3×3×3 k-mesh) on 16 vCPUs.", "r²SCAN single point (32 atoms, 72 k-points, spin-polarised, light settings): 43 min on 16 vCPUs (Intel Xeon).", "r²SCAN single point, 2 runs (32 atoms, 72 k-points, spin-polarised, light settings): 63 to 83 min each on 32 vCPUs (Intel Xeon).", "r²SCAN single point, with its SCF unconverged, 2 runs (32 atoms, 72 k-points, spin-polarised, light settings): 13 to 52 min each on 16 vCPUs.", "r²SCAN single point with band energies (64 atoms, 48 k-points, bands at 37 k-points, spin-polarised): 14 min on 16 vCPUs (Intel Xeon).", "Together these used 259 vCPU-hours."]}}